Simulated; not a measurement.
{"formula": "Na2Ta4O11", "space_group": "R-3c", "property": "the gap in a hybrid that is tuned to an exact condition in this crystal", "method": {"name": "an optimally tuned hybrid, starting from the crystal as relaxed in r²SCAN", "program": "Our DFT code; Quantum ESPRESSO 7.5 and the patched development version 8.0dev_s227 for the tuning; Wannier90 4.0.3", "run_in": "an optimally tuned hybrid with spin–orbit coupling", "in_general": "It is a PBE-based variant of Wing et al.'s hybrid (arXiv:2012.03278). Exact exchange has a share 1/ε∞ at long range. At short range it is tuned until removing an electron from a valence Wannier function costs its level's depth. Elements beyond Ni bring spin–orbit coupling. On 16 simple solids' measured cells, ours missed measured gaps by 0.13 eV on average, 0.4 at worst, allowing for omitted zero-point motion. Quantum ESPRESSO gives the energies, Wannier90 the function, pydefect the images' term and our DFT code the bands. Our own scripts find the share and the function's level and spread, and take spin–orbit coupling and off-mesh edges from a simpler hybrid.", "caveats": ["With r²SCAN's permittivity in place of a hybrid's, this version's gaps lay 0.1 eV under the published method's on average in 16 solids, and 0.3 eV under at most."]}, "notes": ["The crystal as relaxed in r²SCAN was calculated, with no atom moved, in a hybrid based on PBE whose share of exact exchange changes smoothly with the distance between electrons, from one value to another, and is half-way at 1.3 Å. That distance, set by a range parameter of 0.2 per bohr, is held fixed. Quantum ESPRESSO and Wannier90 tuned the share, and our DFT code gave the bands.", "The share at short range was tuned on a Wannier function of the topmost isolated valence bands (33 per formula unit), the one whose mean level was highest in a first trial. Its centre is at O, and its spread is 1.11 Å².", "None of the solids behind this hybrid's stated error has an element beyond Ba, so its error here may be larger."], "values": {"band_gap_by_the_optimally_tuned_hybrid_in_eV": 5.52, "excess_of_the_least_direct_gap_over_the_band_gap_by_the_optimally_tuned_hybrid_in_eV": 0.21, "tuned_share_of_exact_exchange_at_short_range_in_%": 25.9, "spread_of_the_Wannier_function_that_it's_tuned_on_in_Å²": 1.11}, "structure": {"cell": {"a": 6.212, "c": 36.685}, "sites": [["Na", "12c", 0, 0, 0.1655], ["Ta", "6b", 0, 0, 0], ["Ta", "18e", 0.3633, 0, 0.25], ["O", "12c", 0, 0, 0.0939], ["O", "18e", 0.752, 0, 0.25], ["O", "36f", 0.0319, 0.2775, 0.5307]], "relaxed_in": "r²SCAN", "starting_structure": "a measured one from the Crystallography Open Database"}, "notes_on_the_results": {"notes": ["At long range the share is 21.0%, the inverse of the electronic permittivity, which by perturbation theory in r²SCAN is 4.76, the mean of the principal values 4.66, 4.66 and 4.96.", "In exact theory, taking an electron out of the highest filled level costs just that level's depth. A solid's bands are too spread out to show whether a hybrid obeys this, so it is asked of the function. In a cell of 102 atoms, with 0.40 eV added for the hole's periodic images, taking the electron out cost 0.07 eV more than the depth at a share of 24%, and 0.08 eV less than the depth at a share of 28%. A straight line through those gives the tuned share, 25.9%. An error of a tenth in the images' term would move that by 1.0 points.", "Band gap in the tuned hybrid, with spin–orbit coupling: 5.52 eV, indirect, from Γ to the zone-boundary point k = (0, 0.5, 1). The least direct gap is 5.74 eV, at the zone-boundary point k = (0, 0.5, 1). Without the coupling the band gap is 5.66 eV. Here k is in the reciprocal axes of the conventional cell."]}, "run_times": {"this_calculation": ["Our DFT code, r²SCAN DFPT permittivity and Born charges with their ground state (34 atoms, 32 k-points, further k-points of its own for the field's response): 20 s on 16 vCPUs (AMD EPYC).", "pydefect, image-charge correction: 2 s on 4 vCPUs (AMD EPYC).", "Our DFT code, PBE-based global hybrid single point with band energies (34 atoms, 16 k-points, bands at 2 k-points): 73 s on 16 vCPUs (AMD EPYC).", "Our DFT code, range-separated hybrid single point (34 atoms, 16 k-points): 43 s on 16 vCPUs (AMD EPYC).", "Our DFT code, r²SCAN+SOC single point with band energies (34 atoms, 25 k-points, with a search for the band edges over many further k-points): 15 s on 16 vCPUs (AMD EPYC).", "Our DFT code, PBE-based global hybrid+SOC single point (34 atoms, 16 k-points): 2.7 min on 32 vCPUs (AMD EPYC)."]}}